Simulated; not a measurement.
{"molecule": "InO", "what": "The cross section and rate for the ionisation of indium monoxide by electrons, with its polarisability, in the gas", "formula": "InO", "about": "Each species is calculated as one molecule in vacuum, in its lowest form found. Molecules are chosen to fill series, and some have never been made.", "series": ["The ions of MO, in the gas"], "method": {"structure": "The lowest form found of the neutral, a doublet, from starts that the learned potential OrbMol-v2 proposed. It was relaxed in ωB97X-D3(BJ), in PySCF.", "cross_section": "The binary-encounter-Bethe (BEB) model of Kim and Rudd (Phys. Rev. A 50, 3954), a formula with no fitted constant, on the binding and kinetic energies of Hartree–Fock orbitals from PySCF 2.15.1. Those are in def2-TZVP. The level with the largest share (94%) of the orbital that ωB97X-D3(BJ)'s ion lacks is moved to ωB97M-V's vertical ionisation energy, as is any that lies above that, and the others keep Hartree–Fock's energies, which are often too deep. The rates depend strongly on those levels, so they're rougher than the peak. It's the total over all the ions that a collision gives, but leaves out excitation followed by autoionisation. Orbitals of like energies are listed together. Atoms beyond Ne have that basis uncontracted, and SBKJC core potentials, after Huo and Kim (Chem. Phys. Lett. 319, 576). Ionisation from those cores is left out.", "on_G₀W₀'s_levels": "The same sum, on ωB97X-D3(BJ)'s orbitals in that basis, with their binding energies from PySCF's G₀W₀ (density-fitted, by analytic continuation), and with no level moved. Each estimates a band of the photoelectron spectrum, without spin–orbit coupling, though beyond about 20 eV a real band often breaks up into satellites. Levels that DFT puts deeper than 40 eV only keep DFT's energies, and are marked so. A level's make-up is Löwdin's, in the free atoms' orbitals. Each spin has levels of its own, which only roughly stand for the ion's multiplets.", "dipole_and_polarisability": "ωB97M-V without its VV10 term, in PySCF, with all electrons in x2c-TZVPPall and diffuse functions. The polarisability is the electronic part alone, from the dipole in small static fields."}, "checks_against_measurements": ["On 13 measured peak cross sections of main-group molecules (etchants, CO2 and halides of Si, Ga, Ge and Sn), BEB on Hartree–Fock's levels is off by a mean of 1.54 Å² (20.6%), and it misses the limits that were set beforehand (20% in values, 50% in their differences, and 85% of those with the right sign). Its mean signed error is -9.8%, and its largest is 3.71 Å². Its differences between related molecules are 38% off, and 10 of the 11 that are clearly not zero have the right sign. On those 13, BEB on G₀W₀'s levels is off by 22.7%, and misses the limits too. On 7 more (alcohols, oxides of nitrogen and C2H2), which are too few to judge, the two are off by 12.5% and 20.6%, or 16.1% and 19.5% with a rough value for SiMe4.", "The rates, and the cross sections away from the peak, aren't checked.", "On 240 measured photoelectron bands up to 20 eV, of 50 small closed-shell molecules with no metal (matched in order), G₀W₀ is off by a mean of 0.24 eV (1.6%) and at most 1.0 eV, which passes the limit of 3% that was set beforehand. On 58 measured first bands of closed shells, many with heavy atoms, G₀W₀ is off by a mean of 0.15 eV (1.3%) and at most 0.5 eV, which passes the limit of 3% that was set beforehand. Radicals' aren't checked.", "On 16 measured polarisabilities (of hydrides, halides, three metallocenes and OsO4), ωB97M-V is off by a mean of 0.31 Å³ (3.6%), which passes the limit of 6% that was set beforehand, as do its trends. It had no case like this one, so this counts as unchecked."], "vertical_ionisation_energy_eV": {"ωB97M-V": 9.09, "PBE0-D3(BJ)": 8.98, "r²SCAN-D4": 9.01, "B2GP-PLYP-D3(BJ)": 9.12, "CCSD(T)": 9.13}, "Hartree–Fock_orbitals_[binding_eV,kinetic_eV,electrons]": [[8.9, 28.9, 1, "moved to the ionisation energy"], [9.2, 25.8, 1], [11.4, 56.5, 1], [12.9, 61.0, 1], [13.2, 45.8, 1], [14.3, 53.2, 1], [15.4, 65.1, 1], [27.4, 119.4, 2], [27.9, 122.9, 8], [30.2, 82.4, 1], [34.3, 81.1, 1], [97.4, 89.5, 6], [144.7, 59.8, 2], [558.5, 794.7, 2]], "BEB_cross_section_Å²": {"10 eV": 0.155, "12 eV": 0.544, "15 eV": 1.24, "20 eV": 2.35, "30 eV": 3.69, "50 eV": 5.08, "70 eV": 5.48, "100 eV": 5.48, "200 eV": 4.66, "500 eV": 2.97, "1000 eV": 1.87}, "its_peak": {"eV": 83, "Å²": 5.53}, "BEB_rate_coefficient_for_Maxwellian_electrons_m³_per_s": {"kT = 2 eV": {"value": 2.6e-16, "with_the_methods'_highest_and_lowest_ionisation_energies": [2.5e-16, 2.6e-16]}, "kT = 3 eV": {"value": 1.7e-15, "with_the_methods'_highest_and_lowest_ionisation_energies": [1.7e-15, 1.7e-15]}, "kT = 5 eV": {"value": 9.1e-15, "with_the_methods'_highest_and_lowest_ionisation_energies": [9e-15, 9.2e-15]}, "kT = 10 eV": {"value": 4.1e-14, "with_the_methods'_highest_and_lowest_ionisation_energies": [4.1e-14, 4.1e-14]}}, "on_G₀W₀'s_levels": {"G₀W₀_levels_[binding_eV,kinetic_eV,electrons,make-up]": [[9.1, 39.9, 1, "44% O 2p, 41% In 5s"], [9.5, 37.6, 1, "52% In 5s, 36% O 2p"], [10.1, 57.6, 1, "93% O 2p"], [11.0, 60.9, 1, "95% O 2p"], [12.6, 39.0, 1, "49% In 5s, 46% O 2p"], [12.9, 64.9, 1, "97% O 2p"], [13.0, 44.1, 1, "55% O 2p, 40% In 5s"], [24.3, 119.6, 2, "87% In 4d"], [24.9, 121.5, 8, "100% In 4d"], [26.7, 81.1, 1, "75% O 2s"], [28.6, 81.6, 1, "86% O 2s"], [85.1, 89.8, 6, "100% In 4p", "DFT's"], [128.2, 60.5, 2, "100% In 4s", "DFT's"], [522.5, 794.0, 2, "100% O 1s", "DFT's"]], "BEB_cross_section_Å²": {"10 eV": 0.0979, "12 eV": 0.5, "15 eV": 1.31, "20 eV": 2.48, "30 eV": 4.04, "50 eV": 5.61, "70 eV": 6.08, "100 eV": 6.1, "200 eV": 5.22, "500 eV": 3.32, "1000 eV": 2.09}, "its_peak": {"eV": 86, "Å²": 6.14}, "BEB_rate_coefficient_for_Maxwellian_electrons_m³_per_s": {"kT = 2 eV": 2.4e-16, "kT = 3 eV": 1.7e-15, "kT = 5 eV": 9.5e-15, "kT = 10 eV": 4.4e-14}, "agreement": "Its first level, at 9.11 eV, is within 1% of ωB97M-V's vertical ionisation energy without its spin–orbit shift. Its peak is 11% above that on Hartree–Fock's levels, and its rate at kT = 3 eV is within 1% of theirs."}, "in_ωB97M-V": {"dipole_moment_D": 2.94, "mean_polarisability_Å³": 7.59}, "atoms_in_ωB97X-D3(BJ)_Å": "In 0.000 0.000 0.000; O -1.731 0.534 1.019", "run_times": ["ωB97X-D3(BJ) relaxations of a neutral species, with its vibrations, and its single points in four functionals and with spin–orbit coupling, and its ions at that structure, its Hartree–Fock orbitals and its dipole in small fields, in PySCF (2 atoms): 124 s on 4 vCPUs (AMD EPYC).", "ωB97X-D3(BJ) single points of a neutral and its cation, with the neutral's Hartree–Fock orbitals and G0W0 levels, in PySCF (2 atoms): 12 s on 4 vCPUs (AMD EPYC)."]}